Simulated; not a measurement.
{"formula": "ZnGa2S4", "space_group": "I-4", "property": "point defect", "of": {"defect": "Ga on Zn's site"}, "method": {"name": "r²SCAN supercell at one k-point, searched from several starting structures in PBEsol, corrected for its size, and set against HSE06's band edges", "program": "VASP 6.6.1, with our DFT code for the band edges and the permittivity, and pydefect 0.10.1 for the correction", "known_error": "This sort of defect wasn't checked systematically, but donors' levels deeper than 0.1 eV were 0.4 eV from measured ones on average, and anion vacancies' 0.6 eV; formation energies were 0.5 eV off for Schottky and Frenkel pairs, nearly all in halides, and a like calculation of neutral oxygen vacancies was 0.8 eV off."}, "notes": ["Charges from +1 to −3 were calculated, in a supercell of 56 atoms whose images lie 10.6 Å apart. There, at one mean-value k-point, away from Γ, VASP relaxed 19 defect structures with PBEsol, and then, with r²SCAN, the best at each charge that the defect held. A relaxation stops, often at its first step in the second functional, once it is predicted to gain under 4 meV more in the first or 8 meV in the second, and that gain is counted. One that runs out of steps may have up to 50 meV left. The size correction (after Kumagai and Oba) uses a static permittivity of 8.4 to 8.9 by axis.", "The remaining notes are on the crystal's structure and ground state.", "The gap in r²SCAN is typically 20 to 30% too narrow, by our tests."], "caution": "Some of these results are doubtful; see the notes after them.", "values": {"host_band_gap_eV": 3.54, "stable_charges": null, "transition_levels": [{"charges": "+1/0", "above_valence_band_eV": null, "below_conduction_band_eV": null}, {"charges": "0/-1", "above_valence_band_eV": null, "below_conduction_band_eV": null}], "formation_energy_with_fermi_level_at_valence_band_top_eV": {"+1": -1.95, "0": null, "-1": 4.36, "-2": 8.5, "-3": 12.18}, "formation_energy_with_fermi_level_in_mid_gap_eV": -0.17, "growth_for_these_energies": {"favours_the_defect": "most", "chemical_potentials_from_elements_at_0_K_eV": {"Ga": -0.6, "Zn": -1.22}, "in_equilibrium_with": ["solid Ga₂S₃ from the Materials Project", "solid GaS from the Materials Project"]}, "opposite_growth": {"chemical_potentials_from_elements_at_0_K_eV": {"Ga": -2.14, "Zn": -1.96}, "in_equilibrium_with": ["elemental S", "solid ZnS from the Materials Project"], "adds_to_formation_energy_eV": 0.79}, "unpaired_electrons": {"+1": 0, "0": 1, "-1": 0}}, "structure": {"cell": {"a": 5.311, "c": 10.399}, "sites": [["Zn", "2a", 0, 0, 0], ["Ga", "2b", 0, 0, 0.5], ["Ga", "2c", 0, 0.5, 0.25], ["S", "8g", 0.241, 0.2503, 0.6301]], "relaxed_in": "r²SCAN", "starting_structure": "a calculated one from the Materials Project"}, "ground_state": {"method": "r²SCAN", "program": "our DFT code", "energy_above_hull_meV_per_atom": 0, "magnetic_order": "none"}, "notes_on_the_results": {"notes": ["Aligned by the mean electrostatic potential, HSE06's valence-band top lies 0.41 eV below r²SCAN's, and its conduction-band bottom 0.20 eV above r²SCAN's, whose gap is 2.93 eV with the supercell's settings. Unless it is said below, a deep level stays put while those edges move, so its depth changes by that edge's shift.", "The charges' crossing (+1/−1) lies 3.15 eV above the valence-band top.", "At a charge of +1, it has 4 S at 2.30 Å, where Zn had 4 S at 2.34 Å. At a charge of −1, it has 4 S at 2.58 to 2.76 Å and 1 Ga at 3.14 Å, where Zn had 4 S at 2.34 Å, and lies 0.7 Å off the site. At a charge of 0 the defect has the localised electron. 40% of its orbital is on one Ga, with 44% in all on four S nearby. The Ga's 4 bonds to S, of 2.30 Å, lengthen by 0.17 Å.", "At a charge of −3 it or the atoms near it can rearrange, but the best such structure that was found misses being stable by 0.73 eV where it comes nearest: it has 1 Ga at 2.71 Å and 4 S at 2.71 to 2.75 Å, where Zn had 4 S at 2.34 Å, and lies 0.7 Å off the site, and one S atom has moved 1.4 Å away from the defect's site.", "The following capture's numbers are only for information, and aren't settled, since the energy of one of its two charges isn't. At a charge of 0 the defect can capture a hole from the valence-band top, which frees 2.98 eV. The atoms then move, by 2.8 amu^½ Å in mass-weighted distance, and give 0.75 eV to phonons, so the emission peaks at 2.22 eV. Of that relaxation, 0.11 eV is the correction for the cell's size, mostly for the ions' polarisation beyond it. The motion and its forces are only those within the cell. By the forces that set off that motion, the phonons' mean energy is 34 meV, and so the Huang–Rhys factor is 22. That makes the band 0.38 eV wide at half its height in the cold, and 0.50 eV at 300 K. The two states' parabolas cross 1.6 eV up, which is the classical barrier to capture without light. Any error in HSE06's gap passes into these energies.", "At a charge of 0 the electron is loosely trapped. In our tests such ones came out up to 1.1 eV deeper than in HSE06, so that charge's energy and levels aren't settled.", "These numbers aren't settled, and are only for information. The charges that came out stable are +1, 0 and −1. With the Fermi level at the valence-band top, the formation energy came out at 1.03 eV at a charge of 0. A localised carrier's energy is from an orbital of the distorted cell without it, and moves with its band edge from r²SCAN to HSE06. Counted from the valence-band top, the runs put the level (+1/0) at 2.98 eV and the level (0/−1) at 3.33 eV.", "With the Fermi level less than 1.95 eV above the valence-band top its energy is below zero, so it would form until it had pushed the Fermi level back.", "Only the nearest neighbours are listed, so longer bonds may be left out. HSE06 often makes so wide a gap too narrow, by a few tenths of an eV or, in the widest, by over 2 eV, so levels may lie further from one edge or both than is given, and one just inside the true gap may be missed. The edges' error also passes into the formation energies of charged states, and of those with a shallow or localised carrier."]}, "run_times": {"this_property": ["Our DFT code, r²SCAN single point (7 atoms, 75 k-points): 6 s on 4 vCPUs (AMD EPYC).", "Our DFT code, HSE06 single point with band energies (7 atoms, 75 k-points, bands at 3 k-points): 35 s on 16 vCPUs (AMD EPYC).", "Our DFT code, r²SCAN single point with band energies (7 atoms, 128 k-points, bands at 4 k-points): 7 s on 4 vCPUs (AMD EPYC).", "Our DFT code, r²SCAN DFPT Γ-point phonons, permittivity and Born charges with their ground state (7 atoms, 5×5×5 k-mesh, further k-points of its own for the field's response): 15 s on 16 vCPUs (AMD EPYC).", "pydefect, finite-size charge corrections, 25 runs: 2 to 4 s each on 4 vCPUs, summing to 75 s.", "Its runs, timed or not, include those on the perfect crystal, and any on an element, but not those behind its hull of competing phases."]}}